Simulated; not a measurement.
{"material": "amorphous As₂₃Sb₆Te₇₁", "family": "chalcogenide glasses", "design": {"Ge": 0, "As": 23, "Sb": 6, "Si": 0, "Ga": 0, "chalcogens": {"Te": 100}}, "nominal_atomic_percent": {"As": 23, "Sb": 6, "Te": 71.0}, "method": "One small cell of this glass, which a learned potential quenched from the melt. r²SCAN-D3 in the DFT code relaxed the atoms without spin, in a cell whose volume the potential had set, and HSE06 was run on the result. A gap lies between a cell's highest filled and lowest empty levels at Γ. The gap without tail states leaves about four orbitals per hundred atoms out of each band. The formation energy is from the elements' crystals, with no correction. The quench is many orders of magnitude faster than any real melt's, and the glass has no hydrogen or pores, so a deposited film may be denser or lighter. This composition may crystallise or unmix when it is really melted. In tests r²SCAN-D3 lowered the potential's resting cells by 20 to 75 meV/atom, so the potential's structures are approximate. No glass with Sb and without Ge was compared with measurements. In such selenides this potential has given Sb four Se at 2.72 Å, where measured Ge–Ga–Sb–Se glasses have three at 2.58 Å, so this network may be its artefact.", "check_against_measurements": "None of these values has been checked against measurements.", "atoms_in_the_cell": {"As": 19, "Sb": 5, "Te": 59}, "shows_crystalline_order": false, "formation_energy_ev_per_atom": 0.104, "r2scan_gap_ev": 0.517, "r2scan_gap_without_tail_states_ev": 0.929, "hse06_gap_ev": 0.762, "hse06_gap_without_tail_states_ev": 1.235, "relaxation": {"converged": true, "steps": 30, "energy_change_ev": -3.619, "largest_force_left_ev_per_angstrom": 0.035}, "structure_from_the_learned_potential": {"cubic_cell_side_angstrom": 14.075, "positions_angstrom": {"As": [[1.111, 11.516, 8.314], [13.658, 11.928, 2.566], [12.76, 12.062, 8.083], [8.119, 3.5, 11.282], [0.881, 9.915, 10.25], [0.697, 1.152, 8.694], [6.823, 3.812, 3.268], [1.751, 4.364, 13.191], [10.644, 4.018, 5.477], [8.848, 2.911, 6.806], [3.203, 3.386, 5.167], [12.554, 11.792, 13.048], [7.594, 2.263, 13.413], [10.848, 5.719, 7.308], [13.249, 1.953, 13.985], [1.798, 13.335, 9.881], [8.623, 2.089, 3.551], [8.707, 4.874, 8.287], [4.067, 0.01, 6.57]], "Sb": [[2.22, 9.946, 14.012], [9.071, 12.161, 10.473], [12.078, 9.476, 8.597], [7.996, 8.265, 10.155], [8.257, 6.682, 0.054]], "Te": [[1.935, 4.669, 7.124], [11.564, 12.955, 1.152], [4.05, 7.298, 0.47], [12.156, 13.486, 10.988], [0.945, 12.525, 13.438], [7.945, 0.878, 9.744], [6.522, 9.142, 5.918], [2.381, 3.091, 9.354], [6.794, 5.874, 6.714], [13.353, 6.359, 10.489], [10.274, 13.051, 4.29], [13.288, 4.597, 13.928], [3.12, 10.837, 5.069], [5.293, 8.302, 2.742], [10.408, 9.529, 11.245], [5.668, 12.758, 12.912], [8.516, 5.783, 3.937], [1.384, 1.853, 12.487], [4.104, 5.827, 4.46], [13.888, 2.883, 3.584], [8.855, 9.68, 3.047], [12.476, 2.104, 5.889], [4.921, 1.139, 2.351], [12.43, 4.321, 8.856], [5.611, 4.277, 10.773], [5.225, 6.552, 9.012], [6.399, 10.705, 1.782], [10.38, 1.446, 8.371], [8.678, 13.143, 6.591], [14.061, 8.326, 13.334], [12.721, 8.537, 1.721], [13.747, 5.565, 4.308], [6.763, 10.74, 9.616], [11.263, 8.636, 4.714], [3.637, 12.701, 2.32], [6.426, 8.266, 12.569], [1.484, 0.544, 6.264], [6.373, 11.939, 5.536], [5.35, 1.388, 12.29], [8.416, 12.639, 13.198], [2.555, 3.67, 1.513], [1.37, 7.578, 8.994], [12.751, 12.152, 5.211], [1.346, 9.534, 3.358], [7.47, 14.058, 2.499], [9.735, 9.252, 7.013], [3.899, 8.907, 7.044], [6.401, 4.275, 0.599], [1.168, 14.051, 2.667], [11.356, 1.806, 12.157], [1.881, 6.278, 2.537], [10.251, 2.543, 1.534], [9.667, 5.639, 11.923], [3.267, 10.01, 11.335], [10.617, 5.269, 1.901], [10.138, 9.235, 0.61], [13.636, 8.228, 6.48], [4.317, 13.514, 9.115], [5.233, 2.402, 6.515]]}}, "structure_relaxed_by_dft": {"cubic_cell_side_angstrom": 14.075, "positions_angstrom": {"As": [[1.24, 11.605, 8.555], [14.035, 11.977, 2.358], [12.954, 12.311, 8.095], [8.178, 3.387, 11.413], [0.8, 9.996, 10.482], [0.951, 1.124, 9.024], [6.91, 3.548, 3.371], [1.192, 4.198, 13.151], [10.547, 3.742, 5.29], [8.74, 3.139, 6.898], [3.042, 3.288, 5.253], [12.255, 11.913, 13.208], [7.34, 2.242, 13.494], [10.963, 5.843, 6.621], [12.65, 1.823, 0.254], [2.1, 13.365, 10.145], [8.883, 1.94, 3.383], [9.054, 5.278, 8.139], [4.037, 14.002, 6.353]], "Sb": [[2.56, 9.538, 0.185], [8.753, 12.218, 9.968], [12.243, 9.739, 8.675], [8.1, 8.095, 10.227], [8.476, 6.755, 0.444]], "Te": [[1.688, 4.509, 7.201], [11.455, 13.591, 0.955], [4.228, 7.116, 0.586], [11.982, 13.431, 11.105], [0.783, 12.062, 13.812], [7.07, 0.511, 8.973], [6.571, 8.792, 6.207], [2.506, 3.144, 9.59], [6.72, 5.859, 6.932], [12.647, 6.751, 10.195], [10.862, 13.203, 4.553], [12.627, 4.806, 13.426], [3.588, 10.807, 4.599], [6.214, 8.557, 2.349], [10.451, 9.85, 10.938], [5.589, 12.949, 12.442], [8.348, 5.64, 4.091], [1.173, 1.531, 13.313], [4.355, 5.431, 4.306], [13.783, 2.948, 3.851], [8.48, 10.391, 3.244], [12.513, 2.17, 6.27], [4.987, 1.01, 2.268], [12.434, 4.566, 8.428], [5.71, 3.949, 10.469], [5.481, 6.61, 9.438], [5.787, 10.968, 0.772], [9.925, 1.429, 8.471], [8.913, 13.456, 6.505], [0.368, 7.739, 13.791], [12.594, 8.334, 1.751], [14.044, 5.629, 4.735], [6.573, 10.461, 9.663], [10.193, 8.583, 4.716], [3.701, 12.634, 1.998], [7.032, 8.55, 12.789], [1.48, 0.475, 6.495], [6.873, 11.557, 5.189], [4.993, 1.691, 12.349], [8.329, 13.092, 12.669], [1.956, 3.503, 1.453], [1.163, 7.616, 9.189], [12.881, 11.548, 5.547], [1.311, 9.802, 3.334], [7.573, 13.989, 2.347], [9.782, 9.405, 7.34], [3.793, 8.891, 6.774], [6.343, 4.274, 0.828], [1.216, 14.072, 3.194], [11.724, 2.093, 11.903], [2.267, 6.221, 2.635], [9.952, 2.88, 1.162], [9.482, 5.564, 12.035], [3.247, 9.857, 11.448], [11.193, 5.287, 1.897], [10.264, 9.122, 0.439], [0.472, 8.493, 6.651], [4.46, 13.141, 8.809], [5.136, 2.345, 6.471]]}}, "run_times": ["a learned potential's quench at 0.5 K/ps in LAMMPS, 4 melts to a run, 4 runs (400 atoms): 4,261 to 4,460 s each on 4 vCPUs (AMD EPYC, Intel Xeon).", "a learned potential's quench of 6 small cells in LAMMPS (82 atoms): 195 s on 4 vCPUs (AMD EPYC).", "r²SCAN-D3 relaxation, 6 runs (82 to 83 atoms): 242 to 472 s each on 16 vCPUs (AMD EPYC).", "r²SCAN-D3 single point, 6 runs (82 to 83 atoms): 11 to 26 s each on 16 vCPUs (AMD EPYC, Intel Xeon).", "HSE06 single point, 6 runs (82 to 83 atoms): 37 to 85 s each on 16 vCPUs (AMD EPYC, Intel Xeon)."]}